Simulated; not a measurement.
{"formula": "NbVPd2", "space_group": "P4/mmm", "property": "optical response and colour of a metal", "method": {"name": "r²SCAN", "program": "dft", "known_error": "In our tests on 21 metals, its reflectance near 633 nm missed the measured one by 4 percentage points in the median, but by 19 to 28 in copper, TiN and AuAl₂, and in an earlier test by 38 in VN."}, "notes": ["The spectrum is that of independent particles, without local fields or spin–orbit coupling. The free electrons' damping isn't calculated, but taken as 0.1 eV. The transitions between bands are smeared by 0.1 eV, and their lifetimes, which would smooth peaks and dips, are left out.", "A reflectance is a flat surface's at normal incidence, and the colour is that of its mirror reflection in daylight. They and ε are means over polarisations. The film is free-standing and has that mean ε, and the sunlight is AM1.5G. The sphere is far smaller than the wavelength, and a value for a range is a mean over photon energy.", "These are the figures of the magnetic order that is given, and can change much with that order. The plasma energy and colour can be far off if the moments are false.", "The lowest plasmon is taken as the first energy at which ε₁ rises through zero with an ε₂ under 2, or under 5 if that zero is sharp. The strongest peak of energy loss can lie far higher. Over 8 eV ε₁ often grazes zero, so the plasmon can be many eV wide, and another zero could have counted. Its energy hasn't been tested against measurement.", "The remaining notes are on the crystal's structure and ground state.", "r²SCAN can give a metal moments that are too large, or that the real one lacks, and can choose the wrong order."], "structure": {"cell": {"a": 3.884, "c": 4.022}, "sites": [["Nb", "1a", 0, 0, 0], ["V", "1c", 0.5, 0.5, 0], ["Pd", "2e", 0, 0.5, 0.5]], "relaxed_in": "r²SCAN", "starting_structure": "a calculated one from the Alexandria database"}, "values": {"unscreened_plasma_energy_of_free_electrons_eV": 4.62, "least_unscreened_plasma_energy_over_polarisations_eV": 4.36, "polarisation_of_plasmon_and_onset": "along c", "lowest_plasmon_eV": 8.76, "interband_onset_eV": null, "reflectance_percent": {"450 nm": 53, "550 nm": 58, "633 nm": 63, "650 nm": 63}, "permittivity_at_633_nm": {"ε1": -7.9, "ε2": 23}, "interband_ε2": {"0.5 eV": 90, "0.75 eV": 69, "1 eV": 52, "1.25 eV": 38, "1.5 eV": 30, "2 eV": 22, "3 eV": 17, "5 eV": 10}, "plasmonic_quality_−ε1/ε2_at_633_nm": 0.34, "colour_CIELAB": {"L*": 81, "a*": 2, "b*": 5, "C*": 5}, "sunlight_absorbed_by_an_opaque_piece_percent": 35, "daylight_through_a_10_nm_film_percent": 21, "width_of_hyperbolic_range_eV": 0.0, "absorption_of_a_small_sphere_in_water_um2_per_um3": {"400 to 700 nm": 14, "700 to 1350 nm": 4.0}, "mean_interband_ε2_from_800_to_2500_nm": 53}, "ground_state": {"method": "r²SCAN", "program": "dft", "energy_above_hull_meV_per_atom": 96, "magnetic_order": "antiferromagnetic"}, "notes_on_the_results": {"notes": ["The free electrons' plasma energy is 4.62 eV (4.4 across c and 5.1 along c). The plasmon is given for light polarised along c, where the crystal conducts best. That polarisation's ε₁ first rises through zero at 2.71 eV, but with an ε₂ of 14 that is too damped to count as a plasmon. The lowest zero that is sharp, or has little loss, is the plasmon at 8.76 eV.", "For light polarised along c, the ε₂ of the transitions between bands is already over 1 at 0.3 eV, the lowest energy that is looked at, so no onset is given. A clear window, in which it stays under 1 just above the plasmon, is looked for only where the plasmon lies under 5 eV.", "At 633 nm, depending on the polarisation, it reflects 65% across c and 58% along c, a contrast of 7 points.", "The absorption of a small sphere of it in water has no strong, clear peak between 0.5 and 5 eV, but rises to 51 μm² per μm³ by 5 eV. The sphere's plasmon needs ε₁ near −3.5 and a small ε₂.", "From 2.72 eV to 4.48 eV, ε₁ is negative for one polarisation and positive for another. But to count as hyperbolic it has to be larger in size than ε₂ in both, and no such range is 0.05 eV wide. Within that stretch it comes nearest at 3.32 eV, where ε is −5.7 + 20i across c and 3.0 + 13i along c."]}, "run_times": {"this_property": ["r²SCAN single point with independent-particle optics (8 atoms, 12×12×12 k-mesh, 142 bands, k·p interpolation between the k-points, spin-polarised): 2.1 min on 16 vCPUs (Intel Xeon)."]}}